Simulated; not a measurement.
{"formula": "Zn4MnSe5", "space_group": "R3m", "property": "relaxed structure and formation energy", "method": {"name": "r²SCAN", "program": "dft", "known_error": "On compounds other than oxides and halides in our tests, it missed measured formation enthalpies by 0.06 eV per atom and volumes by 1.6% on average. Its competing phases and elements may have used any of our builds. Put on one zero, their energies agreed within 0.13 meV per atom in nine of ten, but about one magnetic run in fifty ended in another state."}, "notes": ["A learned potential took the relaxation's first steps, and DFT finished it. No distortion of lower symmetry was looked for, except any that an order of spins or orbitals brings, so the crystal may be unstable against one.", "The hull is built from a list of measured and predicted phases of these elements, in the same method. Most of those were relaxed by a learned potential and then loosely by DFT, which in a few left the potential's cell as it was.", "In our tests the cohesive energies of 22 transition metals missed by 0.4 eV per atom on average, and a compound carries its elements' errors in proportion.", "A label such as Zn1 counts that element's sites, in the structure's order.", "The formation energy is relative to hcp Zn, antiferromagnetic δ-Mn (lower in r²SCAN than its usual form) and trigonal Se.", "The relaxed crystal is itself among the listed phases, one from the Materials Project.", "Its gap is called direct or indirect in the zone of the magnetic cell, which is 4 times as large as the crystal's primitive cell and folds its bands.", "r²SCAN can choose the wrong magnetic order, or give one to a crystal that really has none."], "caution": "Some of these results are doubtful; see the notes after them.", "values": {"formation_energy_eV_per_atom": -0.863, "energy_above_hull_meV_per_atom": 6, "cohesive_energy_eV_per_atom": 3.04, "band_gap_eV": 1.86, "gap_is_direct": true, "least_direct_gap_eV": 1.86, "density_g_per_cm3": 5.1, "volume_Å3_per_atom": 23.17, "magnetic_order": "antiferromagnetic", "kind_of_order_is_decided_in_this_method": true, "net_moment_μB_per_formula_unit": 0.0, "dimensions_of_bonding": 3, "is_polar": true, "nearest_neighbours_Å": {"Zn–Se": 2.45, "Mn–Se": 2.5}, "neighbours": {"Zn1, Zn2, Zn3 and Zn4": "4 Se at 2.45 to 2.46 Å [ZnSe₄ tetrahedron]", "Mn": "4 Se (3 at 2.50 and 1 at 2.54 Å) [MnSe₄ tetrahedron]", "Se1, Se2 and Se4": "4 Zn at 2.45 to 2.46 Å", "Se3": "3 Zn at 2.46 Å and 1 Mn at 2.54 Å", "Se5": "1 Zn at 2.46 Å and 3 Mn at 2.50 Å"}, "lowest_mixture_of_other_formulas": [{"formula": "ZnSe", "space_group": "F-43m", "share_of_atoms": 0.8, "formation_energy_eV_per_atom": -0.851, "structure_is_from": "the Materials Project"}, {"formula": "MnSe", "space_group": "F-43m", "share_of_atoms": 0.2, "formation_energy_eV_per_atom": -0.94, "structure_is_from": "the Materials Project"}], "energy_above_that_mixture_meV_per_atom": 6}, "measured": ["Measured on Zn0.8Mn0.2Se (alloy, wurtzite, P63mc): density 5.0685 g/cm³ (X-ray density, X-ray diffraction)."], "structure": {"cell": {"a": 4.022, "c": 49.624}, "sites": [["Zn", "3a", 0, 0, 0], ["Zn", "3a", 0, 0, 0.1972], ["Zn", "3a", 0, 0, 0.399], ["Zn", "3a", 0, 0, 0.7981], ["Mn", "3a", 0, 0, 0.5983], ["Se", "3a", 0, 0, 0.1477], ["Se", "3a", 0, 0, 0.3496], ["Se", "3a", 0, 0, 0.5471], ["Se", "3a", 0, 0, 0.7487], ["Se", "3a", 0, 0, 0.9505]], "relaxed_in": "r²SCAN", "before_relaxation": {"source": "a calculated one from the Alexandria database", "space_group": "R3m", "cell": {"a": 4.081, "c": 50.074}, "sites": [["Zn", "3a", 0, 0, 0], ["Zn", "3a", 0, 0, 0.1977], ["Zn", "3a", 0, 0, 0.3991], ["Zn", "3a", 0, 0, 0.7985], ["Mn", "3a", 0, 0, 0.5984], ["Se", "3a", 0, 0, 0.1481], ["Se", "3a", 0, 0, 0.3495], ["Se", "3a", 0, 0, 0.5477], ["Se", "3a", 0, 0, 0.7488], ["Se", "3a", 0, 0, 0.9503]]}}, "notes_on_the_results": {"notes": ["Through their 4 Se, Zn1 and Zn2 each share corners with 9 Zn (Zn–Se–Zn 109 to 110°) and 3 Mn. Through their 4 Se, Zn3 and Zn4 each share corners with 12 Zn (Zn–Se–Zn 109 to 110°). Through its 4 Se, Mn shares corners with 6 Zn and 6 Mn (Mn–Se–Mn 107°).", "The MnSe in the mixture lies 40 meV per atom below its usual form, which is in space group Fm-3m (COD 1541251).", "Another structure of this formula, one from the Materials Project in space group Cm, lies 1 meV per atom above the crystal, which counts as a tie, and has nearly the same volume.", "A non-collinear magnetic order, of which none was calculated, is likely to be lower.", "In its magnetic order, a distortion shifts atoms by up to 0.02 Å, which is averaged out in the structure that is given.", "Without a U, the gap in r²SCAN of a compound with moments on an open d shell can be several times too narrow."]}, "run_times": {"relaxation_and_ground_state": ["The learned potential PET-OMat, first guess at the structure, which DFT may not use (10 atoms): 9 s on 4 vCPUs (AMD EPYC).", "r²SCAN single point, 7 runs (spin-polarised): from 13 s (10 atoms, 49 k-points) to 37 s (10 atoms, 200 k-points) on 4 vCPUs (AMD EPYC), summing to 2.6 min.", "r²SCAN single point, 5 runs (spin-polarised): from 16 s (20 atoms, 50 k-points, light settings) to 2.0 min (40 atoms, 128 k-points) on 16 vCPUs (AMD EPYC), summing to 4.2 min.", "r²SCAN relaxation, 3 runs (spin-polarised, 4 steps): from 13 s (10 atoms, 100 k-points) to 31 s (20 atoms, 36 k-points) on 16 vCPUs (AMD EPYC), summing to 73 s.", "r²SCAN single point with band energies, 2 runs (40 atoms, 128 k-points, spin-polarised): 2.9 min (bands at 21 k-points) and 3.6 min (bands at 30 k-points) on 16 vCPUs (AMD EPYC).", "Together these used 3.4 vCPU-hours."]}}